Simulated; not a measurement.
{"formula": "Zr2Mo4Zn3C3", "space_group": "C2/c", "property": "Bader charges", "method": {"name": "r²SCAN, with Bader's analysis of the density", "program": "our DFT code", "known_error": "In our tests on over 100 crystals, our DFT code's and VASP's mean charges of an element differed by 0.01 e in the median, and by about 0.3 e at most, in perchlorates, where our DFT code's match a calculation with all the electrons."}, "notes": ["A Bader charge is not an oxidation state: in a salt it's usually smaller, and in an alloy it also counts how the atoms share the space.", "Our own script averages the atoms' charges, and gives any maximum of the density on a bond between two like atoms of a non-metal or metalloid to those atoms.", "Electrons between the atoms, as in an electride, count as an atom's unless the density has a maximum there."], "values": {"mean_charges_e": {"Zr": 1.63, "Mo": 0.74, "Zn": -0.45, "C": -1.62}, "mean_basin_volumes_Å3": {"Zr": 14.5, "Mo": 14.5, "Zn": 16.6, "C": 10.2}}, "structure": {"cell": {"a": 9.27, "b": 5.364, "c": 13.849, "beta": 103.44}, "sites": [["Zr", "8f", 0.0426, 0.0819, 0.8878], ["Mo", "8f", 0.1105, 0.4091, 0.0794], ["Mo", "8f", 0.2265, 0.4204, 0.4206], ["Zn", "4e", 0, 0.4275, 0.25], ["Zn", "8f", 0.2447, 0.1584, 0.2512], ["C", "4c", 0.25, 0.25, 0], ["C", "8f", 0.0831, 0.2486, 0.5]], "relaxed_in": "r²SCAN", "starting_structure": "a calculated one from the Open Quantum Materials Database"}, "ground_state": {"method": "r²SCAN", "program": "our DFT code", "energy_above_hull_meV_per_atom": 24, "magnetic_order": "none"}, "run_times": {"this_property": ["Our DFT code, r²SCAN single point with Bader charges (24 atoms, 300 k-points): 54 s on 16 vCPUs (Intel Xeon)."]}}